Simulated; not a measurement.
{"formula": "La2CuO4", "space_group": "I4/mmm", "property": "Bader charges", "method": {"name": "r²SCAN, with Bader's analysis of the density", "program": "our DFT code", "known_error": "In our tests on over 100 crystals, our DFT code's and VASP's mean charges of an element differed by 0.01 e in the median, and by about 0.3 e at most, in perchlorates, where our DFT code's match a calculation with all the electrons."}, "notes": ["Sites are numbered by element in the order of the structure's list, and are given only where an element's atoms differ by 0.05 e or more.", "A Bader charge is not an oxidation state: in a salt it's usually smaller, and in an alloy it also counts how the atoms share the space.", "Our own script averages the atoms' charges, and gives any maximum of the density on a bond between two like atoms of a non-metal or metalloid to those atoms.", "The remaining notes are on the crystal's structure and ground state.", "r²SCAN can choose the wrong magnetic order, or give one to a crystal that really has none."], "caution": "The crystal's structure or ground state is in some doubt; see the notes after the results.", "values": {"mean_charges_e": {"La": 2.11, "Cu": 1.02, "O": -1.31}, "charges_of_unlike_sites_e": {"O1": -1.26, "O2": -1.35}, "mean_basin_volumes_Å3": {"La": 17.8, "Cu": 12.5, "O": 13.1}}, "structure": {"cell": {"a": 3.991, "c": 12.625}, "sites": [["La", "4e", 0, 0, 0.3515], ["Cu", "2a", 0, 0, 0], ["O", "4c", 0, 0.5, 0], ["O", "4d", 0, 0.5, 0.25]], "relaxed_in": "r²SCAN", "starting_structure": "a calculated one from the Materials Project"}, "ground_state": {"method": "r²SCAN", "program": "our DFT code", "energy_above_hull_meV_per_atom": 0, "magnetic_order": "antiferromagnetic"}, "notes_on_the_results": {"notes": ["The remaining notes are on the crystal's structure and ground state.", "Without a U, the gap in r²SCAN of a compound with moments on an open d shell can be several times too narrow."]}, "run_times": {"this_property": ["Our DFT code, r²SCAN single point with Bader charges (14 atoms, 200 k-points, spin-polarised): 33 s on 16 vCPUs (AMD EPYC)."]}}